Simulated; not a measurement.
{"formula": "Yb2BeSi2O7", "space_group": "P-42_1m", "property": "orbital make-up of the electronic states", "method": {"name": "r²SCAN, with Löwdin's projections of the states", "program": "our DFT code", "known_error": "In our tests on 61 crystals, our DFT code and VASP agreed within 0.05 eV on a centre and 1 point on a share nine times in ten, but another choice of orbitals often changes a share by 10 to 60% of itself, and typically moves a centre by 0.1 eV, or by 0.3 for an early metal's d and 0.7 for a metal's p."}, "notes": ["Our DFT code projects the states on free atoms' orbitals, made orthogonal by Löwdin's method, and our own script averages over energy, so counts and shares are approximate.", "A shell's centre is the mean energy of the middle 80% of its filled states, over all its element's atoms, and its marks are the means around their 10% and 90% points. Its count includes its share of the bonds, so a formally empty shell has one too.", "Energies are from the valence-band top, and states are counted down to −12 eV. A shell may have gaps between its marks, so its centre is a mean and needn't be a level. Weight in a distant band can pull a mark far out, and the centre too.", "The shares of the highest filled and the lowest empty state are means over any states that are degenerate with them. Those within 0.3 eV can differ, since a flatter band nearby can outweigh that state.", "The d shell of Yb is wide enough to take in part of the neighbours' states, so its weight in the filled states can be too high.", "These states are calculated without spin–orbit coupling, which would split Yb 4f, and could mix or swap the make-up of the band edges.", "The remaining notes are on the crystal's structure and ground state.", "r²SCAN binds trivalent Yb too weakly, by about 0.6 eV for each Yb atom beyond its usual error, and divalent YbCl₂ by 0.4, in our tests against measurement.", "r²SCAN puts ytterbium's filled 4f states too high, so the real gap may be much wider than r²SCAN's."], "caution": "Some of these results are doubtful; see the notes after them.", "values": {"filled_shells": {"Yb 5d": {"electrons_per_atom": 0.8, "centre_eV": -7.81, "lower_mark_eV": -10.3, "upper_mark_eV": -4.9}, "Yb 4f": {"electrons_per_atom": 13.9, "centre_eV": -0.08, "lower_mark_eV": -0.2, "upper_mark_eV": 0.0}, "Si 3p": {"electrons_per_atom": 0.8, "centre_eV": -9.29, "lower_mark_eV": -10.4, "upper_mark_eV": -7.2}, "O 2p": {"electrons_per_atom": 4.8, "centre_eV": -7.74, "lower_mark_eV": -10.2, "upper_mark_eV": -6.1}}, "shares_within_0.3_eV_of_the_valence_band_top_percent": {"Yb 4f": 99}, "shares_within_0.3_eV_of_the_conduction_band_bottom_percent": {"Yb 4f": 26, "Yb 5d": 8, "O 2p": 5, "Si 3p": 1, "the rest": 60}, "shares_of_the_highest_filled_state_percent": {"Yb 4f": 98, "O 2p": 1}, "shares_of_the_lowest_empty_state_percent": {"Yb 4f": 66, "Yb 5d": 3, "O 2p": 2, "the rest": 29}}, "structure": {"cell": {"a": 7.43, "c": 5.019}, "sites": [["Yb", "4e", 0.1633, 0.6633, 0.4876], ["Be", "2a", 0, 0, 0], ["Si", "4e", 0.3526, 0.8526, 0.0387], ["O", "2c", 0, 0.5, 0.8376], ["O", "4e", 0.3595, 0.8595, 0.7193], ["O", "8f", 0.0849, 0.1653, 0.8199]], "relaxed_in": "r²SCAN", "starting_structure": "a guess, made by putting other elements into another crystal's structure, and relaxing or resizing it with learned potentials"}, "ground_state": {"method": "r²SCAN", "program": "our DFT code", "energy_above_hull_meV_per_atom": 16, "magnetic_order": "none"}, "notes_on_the_results": {"notes": ["What a shell has below the lowest energy that is counted, as in the 2s bands of N, O and F, is left out, so its count can be short. That limit may run through a band here, so the marks and centres of Si 3p and O 2p may depend on it.", "The rest of the states lies in shells that aren't named, such as most elements' outer s, or in no orbital, as between the atoms. At the conduction-band bottom it is so large that the named shells are a poor description. Most metals' empty p shells aren't projected on, so their neighbours' counts and shares take in part of that weight.", "The remaining notes are on the crystal's structure and ground state.", "Spin–orbit coupling takes the ground state's density of states at the Fermi level from 0.00 to 4.49 per eV per atom."]}, "run_times": {"this_property": ["Our DFT code, r²SCAN single point with density of states (24 atoms, 175 k-points, 704-point k-mesh for the density of states): 56 s on 16 vCPUs (Intel Xeon)."]}}